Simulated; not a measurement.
{"formula": "Mg3ZnO4", "space_group": "Pm-3m", "property": "spin–orbit splittings at the band edges", "method": {"name": "r²SCAN with spin–orbit coupling", "program": "dft", "known_error": "In our tests on 11 semiconductors with no atom heavier than tellurium, r²SCAN's split-off energies were typically 5% under the measured ones (in Carrier and Wei, arXiv:cond-mat/0403409), while its gaps are usually too narrow, and its spin splittings have had only one test against measurement (Sakano et al., arXiv:1205.3005)."}, "notes": ["The bands, and so the gap, were made self-consistent with spin–orbit coupling, with no atom moved.", "The crystal has an inversion, which with time reversal keeps every level twofold, so no band's spins are split.", "The remaining notes are on the crystal's structure and ground state.", "The gap in r²SCAN is typically 20 to 30% too narrow, by our tests."], "values": {"r²SCAN_gap_without_the_coupling_eV": 3.05, "r²SCAN_gap_with_the_coupling_eV": 3.05, "valence_top_at": "M", "conduction_bottom_at": "Γ", "valence_spin_splitting_meV": 0, "valence_spin_splitting_coefficient_α_eV_Å": 0, "conduction_spin_splitting_meV": 0, "conduction_spin_splitting_coefficient_α_eV_Å": 0}, "structure": {"cell": {"a": 4.223}, "sites": [["Mg", "3c", 0, 0.5, 0.5], ["Zn", "1a", 0, 0, 0], ["O", "1b", 0.5, 0.5, 0.5], ["O", "3d", 0.5, 0, 0]], "relaxed_in": "r²SCAN", "starting_structure": "a calculated one from the Materials Project"}, "ground_state": {"method": "r²SCAN", "program": "dft", "energy_above_hull_meV_per_atom": 22, "magnetic_order": "none"}, "notes_on_the_results": {"notes": ["Without the coupling, neither edge is a threefold level that lies clear of the other bands, so no split-off energy is given."]}, "run_times": {"this_property": ["r²SCAN+SOC single point with band energies (8 atoms, 128 k-points, with a search for the band edges): 9 s on 16 vCPUs (AMD EPYC)."]}}